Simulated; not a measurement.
{"formula": "KRaBiTeO6", "space_group": "P4/nmm", "property": "spin–orbit splittings at the band edges", "method": {"name": "r²SCAN with spin–orbit coupling", "program": "dft", "known_error": "In our tests on 11 semiconductors with no atom heavier than tellurium, r²SCAN's split-off energies were typically 5% under the measured ones (in Carrier and Wei, arXiv:cond-mat/0403409), while its gaps are usually too narrow, and its spin splittings have had only one test against measurement (Sakano et al., arXiv:1205.3005)."}, "notes": ["The bands, and so the gap, were made self-consistent with spin–orbit coupling, with no atom moved.", "The crystal has an inversion, which with time reversal keeps every level twofold, so no band's spins are split.", "Coordinates of k are in the reciprocal axes of the conventional cell.", "The remaining notes are on the crystal's structure and ground state.", "Nearly all the compounds of Ra from which the hull is built are copies of like elements' compounds, so a missing competing phase is likelier than usual.", "With spin–orbit coupling a gap in r²SCAN is usually too narrow, so it needn't be nearer the real one than the gap without."], "values": {"r²SCAN_gap_without_the_coupling_eV": 2.04, "r²SCAN_gap_with_the_coupling_eV": 1.81, "valence_top_at": "M", "conduction_bottom_at": "near k = (0.46, 0, 0.5)", "valence_spin_splitting_meV": 0, "valence_spin_splitting_coefficient_α_eV_Å": 0, "conduction_spin_splitting_meV": 0, "conduction_spin_splitting_coefficient_α_eV_Å": 0}, "structure": {"origin_choice": 2, "cell": {"a": 6.015, "c": 8.588}, "sites": [["K", "2a", 0.75, 0.25, 0], ["Ra", "2b", 0.75, 0.25, 0.5], ["Bi", "2c", 0.25, 0.25, 0.2295], ["Te", "2c", 0.25, 0.25, 0.7509], ["O", "2c", 0.25, 0.25, 0.5234], ["O", "2c", 0.25, 0.25, 0.9756], ["O", "8j", 0.0216, 0.0216, 0.7462]], "relaxed_in": "r²SCAN", "starting_structure": "a guess, made by putting other elements into another crystal's structure, with its cell estimated from like compounds, by learned potentials and a fit to DFT's volumes"}, "ground_state": {"method": "r²SCAN", "program": "dft", "energy_above_hull_meV_per_atom": 0, "magnetic_order": "none"}, "notes_on_the_results": {"notes": ["Without the coupling, neither edge is a threefold level that lies clear of the other bands, so no split-off energy is given.", "The remaining notes are on the crystal's structure and ground state.", "The crystal's relaxation began in space group P2_1/m with 20 atoms in the primitive cell, and ended within 0.03 Å of the higher symmetry of space group P4/nmm.", "Without spin–orbit coupling, a wide gap in r²SCAN of an oxide of Bi is typically within about 10% of the measured edge of absorption."]}, "run_times": {"this_property": ["r²SCAN+SOC single point with band energies (20 atoms, 36 k-points, with a search for the band edges over many further k-points): 13 min on 16 vCPUs (Intel Xeon)."]}}